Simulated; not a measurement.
{"defect": "Ga in place of Si", "place": "5.7 Å into the amorphous SiO₂ from interface 2, the N face, (000-1), of GaN under SiO₂", "stack": "SiO₂ on the polar faces of GaN", "series": ["Ga on the Si site of amorphous SiO₂ in a stack of SiO₂ on the polar faces of GaN, by its depth at interface 2, the N face, (000-1), of GaN under SiO₂"], "model": "The clean cell has 266 atoms and is 11.5 × 11.5 Å in the plane. It repeats 12 Å of GaN and 13 Å of amorphous SiO₂, with no vacuum. In the plane the GaN has r²SCAN's lattice constant (a = 3.184 Å). The film is one small, fully bonded network of about 2.3 g/cm³, which stands in for the glass. Interface 1 has 12 Ga–O bonds to the film. Interface 2 has seven N–Si and four N–Ga bonds to the film, with four Ga atoms in the film beside it. Both faces' bonding was chosen by counting electrons, to fill every bond and to offset the crystal's polarisation. The cell has one threefold Ga atom and three threefold O atoms. The cell is one of 48 networks that were annealed by switching bonds under a model of springs, with six H atoms on chosen sorts of site. The learned potential PET-MAD relaxed the lowest, and r²SCAN chose among eight for a low energy, a clean gap, a small field in the channel and a usual density. The cell was aged until 47 anneals and pushes with PET-MAD proposed nothing that r²SCAN put 0.01 eV lower. r²SCAN then relaxed its atoms and its period. A real interface has many local structures, and this is only one.", "method": "Plane-wave PAW DFT in our DFT code, with waves that fade out about a cutoff of 510 eV and end at 561, the one k-point (¼, ¼, ¼) and 0.01 eV of Gaussian smearing. The meta-GGA r²SCAN and the screened hybrid HSE06 each relaxed all the atoms, at a fixed lattice. The learned potential PET-MAD, which knows no charge, relaxed 48 starts near this site and proposed 10 forms. Rough neutral single points, and then the relaxed states' orbitals, suggested which charges could be stable with the Fermi level between about -1.0 and 4.8 eV on HSE06's scale below. No charge past ±4 was tried, nor past ±2 in a cell that differs from the clean one only by an O atom or an added H. r²SCAN relaxed the likeliest forms, and some that were built by rule, with the charge +3, +2, +1, 0 or −1. In each charge that it held, it also relaxed any new form among the lowest two that another learned potential found from those forms and 32 or more distortions. That search had two rounds, whose starts and forms are counted together, repeats included. The second had more and other distortions, and handed up to twice as many forms to r²SCAN. HSE06 relaxed the lowest of them and further starts, with the charge +1, 0 or −1. Each charge's lowest state was then solved again, in every functional, with a free spin and a search for lower electronic states. A charge counts only if it stays at the defect. Its periodic images are removed by this study's own solution of Komsa and Pasquarello's model, with a Gaussian charge and a fitted dipole between layers of calculated permittivity, lined up at the far atoms. As a check, HSE06 relaxed each state again in a cell of twice the area, without that search. A layer's band edges are calculated apart, in the same functional on a k-mesh, and lined up by the potential at its inner atoms. They are the bulk material's, and lack a thin layer's confinement, though a monolayer's are those of the lone sheet. A crystal's have r²SCAN's shift from spin–orbit coupling, which nothing else has, and a glass's lie in the tails of its bands. No energy has vibrations or temperature.", "known_errors": "Against 10 measured levels of dangling bonds at Si and SiC under SiO₂, HSE06 was 0.58 eV off on average (28% of the gap). That failed our check, as it did no better between like cases than predicting no change. On Si its +1/0 levels were on average 0.31 eV too low (28%), and its 0/−1 levels 0.13 eV too high (12%). On SiC those of a C adatom over a second-layer C, which may not be the measured centre, were 2.01 eV too high (62%). On the hollow site, which was tried afterwards, its +1/0 level was 0.43 eV too low (13%), and its 0/−1 level 0.92 eV too high (28%). Against 46 measured levels of main-group defects in bulk crystals, placed in the middle of such stacks' channels, HSE06 gave a value for 43, and was 0.13 eV off on average (7% of the gap). That missed our marks, but beat predicting no change between like cases. Against 24 measured levels of transition metals placed likewise, HSE06 was 0.18 eV off on average (13% of the gap). That passed our check. Against 9 measured levels in insulators, which are less surely assigned, HSE06 gave a value for 7, and was 0.54 eV off on average (8% of the insulator's calculated gap), mostly too low. That missed our marks, but beat predicting no change between like cases. Against 36 measured valence offsets at insulators, HSE06 was 0.73 eV off on average (36% of their size), mostly too low. That missed our marks, but beat predicting no change between like cases. HSE06's isotropic hyperfine couplings were a median of 22% from 9 measured ones. That missed our marks, but beat predicting no change between like cases. This stack's HSE06 barrier for holes from GaN into amorphous SiO₂, at its (0001) face, is 1.16 eV (53%) under the median of 4 laboratories' measurements, which span 1.4 eV. This stack's HSE06 barrier for holes from GaN into amorphous SiO₂, at its (000-1) face, is 1.60 eV (60%) under the median of 2 laboratories' measurements, which span 1.1 eV. This stack's HSE06 barrier for electrons from GaN into amorphous SiO₂, at its (0001) face, is 0.31 eV (11%) over one laboratory's measurement. This stack's HSE06 barrier for electrons from GaN into amorphous SiO₂, at its (000-1) face, is 1.10 eV (52%) over one laboratory's measurement. A 4×4 k-mesh moved r²SCAN's formation energies of seven defects by up to 0.03 eV (about 1%) in a stack on Si that is 12 Å wide, and a Si vacancy's by 0.18 eV (about 5%) in one of 11 Å. The search for forms had one round unless the method says two, and it can miss a lower one, above all in a glass. After one round, a harder search put some charge over 0.1 eV lower in r²SCAN in 18 of 70 random defects, by 0.55 eV on average (19% of those formation energies) and up to 1.3. After two, a third round did so in 8 of 50 others, by 0.47 eV on average (23% of those formation energies) and up to 1.0. A state with fewer than two unpaired electrons had our DFT code's light search for lower electronic states, and its standard one lowered none of 180 such states. In 139 defects, VASP's r²SCAN levels on the same structures differed by 0.02 eV on average (0.8% of the first layer's HSE06 gap).", "notes": ["The defect may have further levels in its own layer's wider gap, since a charge whose orbital lies in the bands of GaN can't be kept on it here."], "conventions": "Edges, levels and orbitals count from each functional's own valence edge of GaN, where that layer comes nearest to the defect. A formation energy has the Fermi level there, and exchanges atoms with α-Ga and Si. A solid element has its r²SCAN structure, a dense k-mesh, and no spin unless it's Cr, Mn, Fe, Co or Ni. A hybrid's energy for a metal is a doubtful zero, as the program often warned there of an unstable state, and its search lowered Co and Ni by 0.1 to 0.3 eV an atom. Atoms keep their numbers in the clean stack. The near atoms' places count from the defect's centre, with z across the layers. Each is at its periodic image nearest that, so a bond may cross the cell's edge. An IAO charge is an atom's charge in our DFT code's intrinsic atomic orbitals. A distortion includes any shift of whole layers against each other, which so small a cell can exaggerate.", "the_site_in_the_clean_stack_in_HSE06": {"atoms": [{"atom": "Si199", "bonds_angstrom": ["O 1.614", "O 1.617", "O 1.623", "O 1.634"], "bond_angles_degrees": [106.4, 107.0, 107.3, 110.4, 112.8, 112.9], "iao_charge": 1.85}]}, "band_edges_eV": {"HSE06": {"GaN": {"valence": 0.0, "conduction": 3.21}, "amorphous SiO₂": {"valence": -1.03, "conduction": 6.45}}, "HISS": {"GaN": {"valence": 0.0, "conduction": 4.06}, "amorphous SiO₂": {"valence": -1.29, "conduction": 7.25}}, "TASK": {"GaN": {"valence": 0.0, "conduction": 3.11}, "amorphous SiO₂": {"valence": -0.87, "conduction": 7.63}}, "r²SCAN": {"GaN": {"valence": 0.0, "conduction": 2.36}, "amorphous SiO₂": {"valence": -0.75, "conduction": 5.61}}, "G₀W₀ from HSE06, in the bulk crystal, on HSE06's scale, with no like correction to the defect's levels": {"known_error": "G₀W₀'s edges aren't shown to be better than the hybrids'. It has no vertex terms or vibrations, its gap of Si is 1.41 eV, or 26% over the 1.12 measured at room temperature, and a start from r²SCAN made seven crystals' gaps 6 to 15% narrower.", "GaN": {"valence": -0.8, "conduction": 3.11}}}, "lowest held charges as the Fermi level rises through the gap of GaN": {"HSE06": ["0", "−1"], "HISS": ["0", "−1"], "TASK": ["0", "−1"], "r²SCAN": ["0", "−1"]}, "charge_transition_levels": [{"charges": "0/−1", "eV": {"HSE06": 0.58, "HISS": 0.93, "TASK": 0.05, "r²SCAN": 0.19}, "against GaN": {"in the gap": ["HSE06", "HISS", "TASK", "r²SCAN"]}, "in_HSE06": {"both_charges_can_be_the_lowest": true, "mass_weighted_distortion_angstrom_root_u": 3.5, "from the edges of GaN, eV": {"over_valence": 0.58, "under_conduction": 2.63}, "from the edges of amorphous SiO₂, eV": {"over_valence": 1.61, "under_conduction": 5.86}, "at the fixed atoms of charge 0": {"vertical_level_eV": 2.2, "relaxation_energy_eV": 1.61}, "eV in a cell of twice the area": 0.6}}], "charge_states": [{"charge": "0", "formation_energy_eV": {"HSE06": 5.78, "HISS": 5.98, "r²SCAN": 5.62}, "in_HSE06": {"net_spin_moment_mu_B": 1, "atoms": [{"atom": "Ga267", "bonds_angstrom": {"O258": 1.768, "O218": 1.783, "O237": 1.784, "O210": 2.003}, "bond_angles_degrees": [91.0, 101.2, 109.3, 110.8, 118.4, 121.3], "iao_charge": 1.26}, {"atom": "O210", "bonds_angstrom": {"Si183": 1.682, "Ga267": 2.003}, "bond_angles_degrees": [136.5], "iao_charge": -0.46, "iao_charge_in_the_clean_stack": -0.92}], "new_bonds_angstrom": {"O210–Ga267": 2.0, "O218–Ga267": 1.78, "O237–Ga267": 1.78, "O258–Ga267": 1.77}, "largest_move_of_a_host_atom_angstrom": {"within 5 Å": 0.39, "beyond": 0.22}, "hirshfeld_spins": {"O210": 0.77}, "hyperfine_couplings_MHz": [{"atom": "O210", "isotope": "O-17", "isotropic": -48.2, "principal_values": [-301.9, 77.5, 79.9]}, {"atom": "Ga267", "isotope": "Ga-69", "isotropic": -52.0, "principal_values": [-54.9, -51.2, -50.1]}, {"atom": "O249", "isotope": "O-17", "isotropic": -17.4, "principal_values": [-50.4, -0.9, -0.8]}, {"atom": "O218", "isotope": "O-17", "isotropic": -12.6, "principal_values": [-40.6, 1.3, 1.6]}], "localised_orbitals": [{"eV": 1.2, "spin": "down", "filling": 0.0, "share_on_the_near_atoms": 0.95, "largest_shares": {"O210": 0.74}}], "included_correction_for_periodic_images_eV": 0.0, "near_atoms_angstrom": {"Ga267": [0.0, 0.0, 0.0], "O258": [0.55, -1.62, -0.44], "O218": [-0.12, 1.23, -1.28], "O237": [-1.19, -0.07, 1.33], "O210": [1.7, 0.82, 0.67], "Si200": [1.91, -2.41, -0.6], "Si188": [-2.64, 0.2, 1.89], "Si203": [-0.33, 2.65, -2.01], "Si183": [2.15, 2.25, 1.43], "O215": [3.19, -1.39, -0.58], "O221": [-2.86, 2.09, -0.45], "O212": [0.86, 3.19, 1.46], "O239": [-3.21, -0.66, -1.52], "O224": [-0.04, 3.87, -0.95], "O257": [-3.82, -0.54, 1.06], "O240": [-2.96, 1.79, 2.03], "O249": [2.4, 1.62, 2.9]}}, "change of HSE06's formation energy in a cell of twice the area, eV": 0.0}, {"charge": "−1", "formation_energy_eV": {"HSE06": 6.36, "HISS": 6.91, "r²SCAN": 5.81}, "in_HSE06": {"net_spin_moment_mu_B": 0, "atoms": [{"atom": "Ga267", "bonds_angstrom": {"O258": 1.805, "O218": 1.815, "O210": 1.821, "O237": 1.836}, "bond_angles_degrees": [105.3, 106.9, 107.5, 112.1, 112.2, 112.8], "iao_charge": 1.23}], "new_bonds_angstrom": {"O210–Ga267": 1.82, "O218–Ga267": 1.81, "O237–Ga267": 1.84, "O258–Ga267": 1.8}, "largest_move_of_a_host_atom_angstrom": {"within 5 Å": 0.37, "beyond": 0.16}, "included_correction_for_periodic_images_eV": 0.19, "near_atoms_angstrom": {"Ga267": [0.19, 0.06, 0.05], "O237": [-1.13, -0.12, 1.31], "O218": [-0.29, 1.12, -1.34], "O258": [0.57, -1.62, -0.48], "O210": [1.72, 0.75, 0.76], "Si200": [1.92, -2.44, -0.59], "Si188": [-2.57, 0.15, 1.87], "Si203": [-0.36, 2.55, -2.0], "Si183": [2.13, 2.11, 1.44], "O221": [-2.91, 2.05, -0.45], "O215": [3.23, -1.47, -0.55], "O212": [0.89, 3.15, 1.5], "O239": [-3.21, -0.71, -1.54], "O224": [0.0, 3.76, -0.95], "O240": [-2.94, 1.74, 2.03], "O257": [-3.78, -0.59, 1.05], "O249": [2.45, 1.8, 3.04]}}, "change of HSE06's formation energy in a cell of twice the area, eV": 0.01}], "to_add_to_HSE06's_formation_energies_eV": {"with Si from amorphous SiO₂ that is in equilibrium with the element O": -8.58}, "charges_tried_and_not_held": {"HSE06": {"+1": "a hole lay in the stack's own filled states, wholly or in part"}, "r²SCAN": {"+3": "a hole lay in the stack's own filled states, wholly or in part", "+2": "a hole lay in the stack's own filled states, wholly or in part", "+1": "a hole lay in the stack's own filled states, wholly or in part"}}, "agreement_of_the_functionals": {"formation_energies_of_one_sign": "2 of 2"}, "run_times": ["r²SCAN relaxation in our DFT code, 9 runs (266 atoms): 59 to 615 s each on 16 vCPUs (AMD EPYC, Intel Xeon, Intel Xeon 6975P-C).", "search of the defect's forms with the learned potential PET-MAD, 2 runs (266 atoms): 225 to 281 s each on 16 vCPUs (AMD EPYC).", "r²SCAN single point with a search for lower states in our DFT code (266 atoms): 203 s on 16 vCPUs (AMD EPYC).", "r²SCAN rough single points on the proposed forms in our DFT code, 2 runs (266 atoms): 67 to 163 s each on 16 vCPUs (AMD EPYC, Intel Xeon).", "relaxations with a learned potential, and not DFT, 4 runs (266 atoms): 5 to 11 s each on one shared H100.", "r²SCAN single point with a search for lower states in our DFT code, 2 runs (266 atoms): 14 to 20 s each on one H100.", "r²SCAN relaxation in our DFT code, 5 runs (266 atoms): 14 to 35 s each on one H100.", "HSE06 relaxation in our DFT code (266 atoms): 371 s on 16 vCPUs (AMD EPYC).", "HSE06 single point with a search for lower states in our DFT code (266 atoms): 41 s on one H200.", "HSE06 relaxation in our DFT code, 5 runs (266 to 532 atoms): 23 to 95 s each on one H100.", "HSE06 single point with a search for lower states in our DFT code, 4 runs (266 atoms): 41 to 100 s each on one H100.", "HISS single point with a search for lower states in our DFT code, 2 runs (266 atoms): 56 to 122 s each on one H100.", "HISS single point with a search for lower states in our DFT code (266 atoms): 93 s on one H200.", "TASK single point with a search for lower states in our DFT code, 2 runs (266 atoms): 14 to 19 s each on one H100.", "TASK single point with a search for lower states in our DFT code (266 atoms): 142 s on 16 vCPUs (AMD EPYC).", "HSE06 relaxation in our DFT code (532 atoms): 36 s on one H200."]}